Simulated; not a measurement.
{"material": "amorphous SiO₂/largely crystalline HfO₂ with an oxide layer of 50% Gd and 50% La, at 10.9×10¹⁴ cations/cm²", "family": "thinner and thicker dipole layers between amorphous silica and largely crystalline hafnia", "design": {"dopant": "Gd", "codopant": "La", "share": 50, "cations": 12}, "added_cations_1e14_per_cm2": {"Gd": 5.44, "La": 5.44}, "method": "Learned potentials made this structure. NEP89 quenched the two films, and PET-MAD relaxed them, and then, with every mass set to 25 u, melted the middle of the stack at 5000 K, held it at 3200 K for 4.5 ps, cooled it to 1400 K in 9 ps and then to 100 K, and relaxed it. r²SCAN in VASP at 420 eV (PAW, Γ point, dipole correction) then relaxed it for up to 12 steps, towards 0.12 eV/Å. Atoms tagged 0 stayed where the potentials put them, and those tagged 2 moved as one body. A threshold shift is the vacuum step of a blank, which is the same stack with a layer of HfO₂, less this stack's. The learned potential is poor for open 4f shells, so it melted Y in place of Gd, and only the DFT relaxation tells the two apart. There Gd is trivalent, with its 4f electrons held in the core, so their levels are left out of the gap. Our DFT code has no PAW file of Eu, Gd or Yb with 4f in the core, so VASP calculated these cells. The undoped ones are our DFT code's. The blank's layer has as many cations as this one. What HSE06 adds to the blank is taken from a blank with eight. No cell was tested for whether bonds still join the silica to the hafnia.", "check_against_measurements": "At this dose the method failed its check. With La, Al and Y, mean shifts from the blank were 0.37 V off, where predicting no shift gives 0.29, though the three came out in the measured order. From the stack with no layer, which wasn't the check's zero, they were 0.20 V off. The measured values were interpolated or scaled from other doses, and the other elements and quantities are unchecked at this one. Measured with Gd alone, in other stacks: about −0.35 V from a cap of unknown dose, though +0.11 V without the gate's silicon overlayer (Caraveo-Frescas et al., Applied Physics Letters, 2012). Measured with La alone, in other stacks: −55 mV for each 10¹⁴/cm² (Suarez-Segovia et al., IEEE Electron Device Letters), and −0.35 V from a cap of unknown dose (Sato et al., VLSI Symposium 2008).", "limits": "There is no silicon channel, gate metal or fixed charge, and the layer was put at the interface by hand. The potentials have no explicit long-range electrostatics. PET-MAD's energies favour large dipoles more than r²SCAN's do, so it probably exaggerates differences between layers. The slab's free faces can set its gap. The melt's height is fixed by an assumed volume for each oxide, which the added thickness mostly repeats.", "note": "This is one small glass. Its step scatters from glass to glass by 0.6 to 1.2 V, depending on the layer, so only the mean of many is a prediction. A state's shares are of its weight inside VASP's PAW spheres, and another division would give other shares.", "zero_of_the_shifts": "The blank only adds HfO₂ to HfO₂, which should shift nothing, yet its vacuum step lies 0.41 ± 0.05 V from that of the stack with no layer, for an unknown cause. So the zero of these shifts is unsure by about that much, and those from the blank were mostly more negative than the measured ones.", "threshold_shift_of_all_cells_V": {"mean": -0.717, "standard_error": 0.077, "cells": 127, "mean_from_the_stack_with_no_layer": -0.307}, "r2SCAN": {"vacuum_step_hafnia_less_silica_eV": 0.072, "slab_gap_eV": 3.594, "highest_filled_state_shares": {"O": 0.89, "Si": 0.0, "Hf": 0.06, "La": 0.01, "Gd": 0.04}, "lowest_empty_state_shares": {"O": 0.28, "Si": 0.07, "Hf": 0.06, "La": 0.41, "Gd": 0.19}, "threshold_shift_V": -1.53, "largest_force_left_eV_per_angstrom": 0.148, "dopants": {"Gd": {"effective_coordination_number": 5.14, "oxygen_bond_angstrom": 2.283, "share_of_its_oxygens_on_Si": 0.24, "share_of_its_oxygens_on_Hf": 0.68}, "La": {"effective_coordination_number": 5.22, "oxygen_bond_angstrom": 2.399, "share_of_its_oxygens_on_Si": 0.33, "share_of_its_oxygens_on_Hf": 0.7}}, "Si_O_Si_bridges": 42, "oxygens_on_one_Si": 12, "O_O_bonds": 0}, "structure_from_the_learned_potentials": {"cell_angstrom": [10.5, 10.5, 31.0], "elements": "O O O O O O O O O Si O O Si Si O Si Si Si O O O O O O O Si O O O O O Si O O O O O O O O O O Si Si Si O Si O O O Si O O O Si Si O O Si Si Si O Si O Si Si O O Si O Si Si O Hf O O O O O O O Hf Hf O O O Hf Hf O Hf O O O Hf Hf O Hf O O O Hf O O O O O O Hf O O O O Hf O O Hf O Hf Hf O O O O Hf O Hf O O O O O Hf O Hf Hf O Hf Hf O Hf O Hf O O O La Gd La O O O La O O Gd O La O O O La O La O O O O O Gd Gd O O Gd Gd", "tags": "100100010010101110101101110110001101111000110010000000101110111110110000222121121221112121122211111112121211212221111122122112111222221221222122111111111111111111111111111111", "positions_angstrom": [[2.462, 2.585, 10.063], [7.977, 2.748, 6.935], [0.426, 9.484, 7.518], [5.048, 7.718, 15.576], [2.584, 2.646, 5.808], [4.185, 0.449, 6.269], [9.515, 9.741, 5.331], [1.732, 5.424, 10.076], [2.039, 4.202, 7.834], [7.746, 1.691, 8.131], [0.496, 1.284, 11.295], [6.371, 1.012, 7.674], [3.383, 1.934, 8.937], [0.568, 9.525, 5.891], [7.535, 4.398, 11.932], [5.095, 4.387, 9.271], [1.285, 4.86, 11.559], [9.56, 9.828, 8.305], [6.618, 10.22, 10.374], [1.297, 8.131, 5.394], [8.503, 6.143, 10.218], [4.489, 3.061, 8.508], [8.597, 4.931, 5.694], [1.748, 3.385, 12.263], [7.519, 2.066, 9.725], [1.972, 1.992, 11.462], [0.085, 3.268, 6.306], [5.661, 6.305, 12.492], [5.062, 4.252, 10.884], [8.351, 9.051, 7.55], [9.152, 0.88, 8.135], [5.559, 10.349, 6.927], [8.472, 0.739, 11.99], [10.154, 4.522, 11.569], [2.138, 6.81, 7.57], [4.308, 0.792, 9.572], [9.778, 9.603, 9.911], [7.513, 2.377, 14.361], [3.026, 0.905, 12.043], [9.245, 4.48, 8.278], [2.243, 1.184, 7.96], [7.773, 6.522, 7.645], [8.776, 5.412, 11.658], [6.049, 6.859, 16.61], [9.147, 3.828, 6.77], [1.614, 5.299, 5.511], [6.047, 2.308, 13.644], [8.038, 7.598, 5.308], [1.598, 0.23, 5.558], [6.657, 4.666, 8.905], [1.607, 3.85, 6.316], [4.051, 5.562, 8.828], [10.165, 6.702, 6.674], [6.602, 9.758, 5.787], [7.225, 1.127, 11.052], [1.216, 6.734, 6.235], [2.853, 8.99, 12.979], [5.455, 3.842, 13.447], [5.16, 9.937, 9.686], [2.69, 1.112, 6.391], [5.934, 4.771, 12.177], [1.735, 5.882, 12.697], [0.328, 10.134, 11.057], [4.342, 9.142, 10.854], [3.044, 9.798, 11.612], [8.066, 5.465, 8.825], [7.455, 9.478, 14.839], [1.809, 9.66, 10.559], [8.619, 6.443, 6.272], [5.19, 9.317, 8.159], [2.451, 5.576, 8.582], [8.099, 9.102, 5.938], [5.484, 3.908, 23.874], [4.014, 7.408, 25.262], [2.719, 2.161, 25.637], [5.716, 5.636, 22.117], [5.161, 9.158, 25.687], [3.1, 3.902, 20.566], [3.72, 1.187, 20.133], [8.014, 3.909, 23.684], [9.095, 9.785, 18.282], [6.601, 5.658, 24.165], [1.35, 2.161, 24.162], [1.166, 2.214, 22.011], [8.718, 5.003, 21.154], [9.958, 6.569, 16.914], [1.351, 9.16, 24.159], [1.21, 9.35, 14.531], [10.412, 2.158, 25.688], [4.968, 0.174, 21.478], [8.997, 9.206, 21.214], [2.72, 9.163, 25.634], [2.718, 5.664, 25.636], [4.014, 0.408, 25.264], [10.468, 5.538, 18.54], [9.88, 8.251, 14.535], [1.908, 2.194, 19.957], [0.976, 9.365, 22.134], [1.615, 1.41, 17.992], [0.511, 3.75, 19.834], [3.776, 4.938, 18.826], [2.764, 7.41, 23.677], [10.188, 6.954, 19.929], [5.159, 5.657, 25.687], [4.935, 6.148, 17.601], [7.968, 5.661, 25.641], [5.52, 2.135, 22.168], [8.86, 7.053, 21.424], [0.234, 3.91, 23.875], [9.047, 2.178, 21.392], [0.235, 7.41, 23.874], [10.412, 9.16, 25.687], [9.265, 7.409, 25.267], [6.448, 0.92, 20.0], [6.423, 9.285, 22.059], [4.739, 3.9, 21.743], [1.863, 8.815, 18.956], [5.204, 1.817, 18.581], [4.013, 3.907, 25.265], [8.014, 0.41, 23.683], [7.216, 7.29, 20.469], [7.97, 2.161, 25.642], [8.016, 7.408, 23.683], [0.581, 10.165, 18.309], [5.612, 3.812, 19.912], [6.602, 2.16, 24.167], [3.775, 3.126, 17.869], [0.871, 5.615, 22.099], [8.933, 4.264, 18.191], [2.764, 0.41, 23.678], [5.486, 0.41, 23.875], [9.267, 0.408, 25.266], [0.235, 0.41, 23.871], [1.349, 5.661, 24.161], [5.313, 7.584, 21.38], [5.161, 2.158, 25.692], [6.602, 9.159, 24.164], [10.019, 0.321, 21.798], [5.488, 7.408, 23.874], [9.264, 3.909, 25.268], [7.97, 9.162, 25.64], [10.319, 3.873, 21.716], [2.762, 3.91, 23.68], [10.411, 5.66, 25.689], [3.871, 8.966, 21.847], [1.905, 7.598, 21.102], [7.4, 9.407, 19.603], [3.704, 6.918, 13.678], [6.801, 8.094, 17.418], [0.471, 0.675, 20.099], [5.23, 9.056, 19.773], [8.322, 8.767, 12.88], [1.982, 5.537, 18.266], [7.05, 5.809, 15.933], [7.789, 3.231, 19.801], [0.86, 1.018, 14.355], [2.602, 1.65, 15.852], [9.802, 3.756, 14.953], [6.123, 1.729, 12.091], [0.059, 9.486, 12.495], [3.898, 8.491, 18.056], [4.99, 1.481, 14.547], [0.11, 6.033, 14.647], [1.924, 7.463, 14.989], [3.958, 6.64, 20.136], [8.957, 6.479, 12.813], [6.85, 2.583, 17.756], [4.89, 0.251, 17.405], [7.941, 3.838, 16.247], [9.69, 2.141, 13.499], [3.032, 10.035, 15.526], [0.426, 9.709, 16.379], [5.426, 10.016, 15.447], [8.869, 8.547, 16.457]]}, "structure_after_r2SCAN": {"cell_angstrom": [10.5, 10.5, 31.0], "elements": "O O O O O O O O O Si O O Si Si O Si Si Si O O O O O O O Si O O O O O Si O O O O O O O O O O Si Si Si O Si O O O Si O O O Si Si O O Si Si Si O Si O Si Si O O Si O Si Si O Hf O O O O O O O Hf Hf O O O Hf Hf O Hf O O O Hf Hf O Hf O O O Hf O O O O O O Hf O O O O Hf O O Hf O Hf Hf O O O O Hf O Hf O O O O O Hf O Hf Hf O Hf Hf O Hf O Hf O O O La Gd La O O O La O O Gd O La O O O La O La O O O O O Gd Gd O O Gd Gd", "tags": "100100010010101110101101110110001101111000110010000000101110111110110000222121121221112121122211111112121211212221111122122112111222221221222122111111111111111111111111111111", "positions_angstrom": [[2.476, 2.642, 10.025], [7.977, 2.748, 6.935], [0.426, 9.484, 7.518], [4.573, 7.872, 15.357], [2.584, 2.646, 5.808], [4.185, 0.449, 6.269], [9.515, 9.741, 5.331], [1.677, 5.432, 10.054], [2.039, 4.202, 7.834], [7.746, 1.691, 8.131], [0.458, 1.265, 11.097], [6.371, 1.012, 7.674], [3.388, 1.958, 8.919], [0.568, 9.525, 5.891], [7.427, 4.432, 11.905], [5.093, 4.375, 9.239], [1.154, 4.855, 11.515], [9.56, 9.828, 8.305], [6.599, 10.235, 10.344], [1.297, 8.131, 5.394], [8.462, 6.181, 10.199], [4.496, 3.064, 8.442], [8.597, 4.931, 5.694], [1.625, 3.386, 12.185], [7.491, 2.103, 9.699], [1.889, 2.01, 11.374], [0.085, 3.268, 6.306], [5.503, 6.337, 12.39], [5.006, 4.21, 10.84], [8.351, 9.051, 7.55], [9.152, 0.88, 8.135], [5.559, 10.349, 6.927], [8.399, 0.797, 11.943], [10.024, 4.505, 11.513], [2.138, 6.81, 7.57], [4.301, 0.805, 9.54], [9.74, 9.555, 9.892], [7.269, 2.332, 14.316], [2.947, 0.932, 11.95], [9.245, 4.48, 8.278], [2.243, 1.184, 7.96], [7.773, 6.522, 7.645], [8.674, 5.434, 11.64], [5.499, 7.081, 16.484], [9.147, 3.828, 6.77], [1.614, 5.299, 5.511], [5.837, 2.309, 13.543], [8.038, 7.598, 5.308], [1.598, 0.23, 5.558], [6.657, 4.666, 8.905], [1.607, 3.85, 6.316], [4.051, 5.562, 8.828], [10.165, 6.702, 6.674], [6.602, 9.758, 5.787], [7.154, 1.167, 11.012], [1.216, 6.734, 6.235], [2.808, 9.09, 12.989], [5.342, 3.887, 13.402], [5.134, 9.944, 9.68], [2.69, 1.112, 6.391], [5.819, 4.804, 12.131], [1.527, 5.877, 12.676], [0.313, 10.115, 10.997], [4.316, 9.165, 10.853], [2.999, 9.822, 11.586], [8.066, 5.465, 8.825], [7.07, 9.503, 14.536], [1.786, 9.596, 10.517], [8.619, 6.443, 6.272], [5.19, 9.317, 8.159], [2.451, 5.576, 8.582], [8.099, 9.102, 5.938], [4.675, 4.204, 23.597], [3.205, 7.704, 24.984], [1.91, 2.457, 25.359], [4.977, 5.924, 21.848], [4.352, 9.454, 25.41], [2.398, 4.166, 20.285], [3.033, 1.51, 19.894], [7.204, 4.206, 23.407], [8.45, 10.106, 17.959], [5.792, 5.954, 23.888], [0.541, 2.457, 23.884], [0.444, 2.509, 21.768], [8.045, 5.316, 20.907], [9.378, 6.7, 16.729], [0.542, 9.456, 23.882], [0.939, 9.448, 14.472], [9.603, 2.454, 25.411], [4.259, 0.456, 21.209], [8.256, 9.5, 20.946], [1.91, 9.459, 25.357], [1.908, 5.96, 25.358], [3.205, 0.704, 24.987], [9.833, 5.767, 18.418], [9.607, 8.352, 14.412], [1.2, 2.455, 19.77], [0.21, 9.664, 21.868], [0.997, 1.69, 17.795], [-0.154, 4.021, 19.616], [3.123, 5.207, 18.592], [1.955, 7.706, 23.4], [9.476, 7.269, 19.689], [4.35, 5.953, 25.41], [4.336, 6.432, 17.445], [7.159, 5.957, 25.364], [4.824, 2.438, 21.892], [8.149, 7.378, 21.193], [-0.575, 4.207, 23.598], [8.358, 2.48, 21.195], [-0.574, 7.706, 23.597], [9.603, 9.456, 25.41], [8.456, 7.706, 24.99], [5.746, 1.19, 19.787], [5.674, 9.571, 21.785], [4.01, 4.188, 21.492], [1.18, 9.142, 18.758], [4.578, 2.147, 18.382], [3.204, 4.203, 24.988], [7.205, 0.706, 23.405], [6.51, 7.573, 20.233], [7.161, 2.458, 25.365], [7.206, 7.705, 23.406], [-0.088, 10.487, 18.096], [4.887, 4.11, 19.661], [5.792, 2.456, 23.89], [3.211, 3.445, 17.536], [0.135, 5.913, 21.837], [8.319, 4.504, 18.03], [1.955, 0.706, 23.401], [4.677, 0.706, 23.598], [8.458, 0.704, 24.988], [-0.574, 0.706, 23.594], [0.54, 5.957, 23.884], [4.595, 7.872, 21.07], [4.352, 2.455, 25.414], [5.793, 9.455, 23.887], [9.263, 0.604, 21.546], [4.679, 7.705, 23.597], [8.455, 4.205, 24.991], [7.161, 9.458, 25.363], [9.618, 4.175, 21.481], [1.952, 4.206, 23.403], [9.602, 5.956, 25.412], [3.15, 9.252, 21.556], [1.218, 7.906, 20.859], [6.69, 9.684, 19.283], [3.481, 6.945, 13.519], [6.207, 8.41, 17.182], [-0.264, 0.982, 19.864], [4.496, 9.292, 19.464], [8.16, 8.832, 12.714], [1.325, 5.782, 18.01], [6.523, 6.041, 15.841], [7.098, 3.53, 19.628], [0.634, 1.125, 14.215], [2.287, 1.805, 15.79], [9.46, 3.939, 14.874], [6.002, 1.767, 11.984], [0.009, 9.5, 12.431], [3.117, 8.757, 17.703], [4.674, 1.519, 14.325], [-0.128, 6.148, 14.659], [1.675, 7.583, 14.905], [3.229, 6.876, 19.904], [8.824, 6.522, 12.767], [6.24, 2.855, 17.561], [4.311, 0.611, 17.187], [7.454, 4.056, 16.078], [9.466, 2.302, 13.443], [2.628, 10.096, 15.559], [-0.017, 9.86, 16.212], [5.092, 10.11, 15.348], [8.393, 8.682, 16.24]]}, "run_times": ["melt and quench of 2 cells with the learned potential PET-MAD, 64 runs (174 atoms): 2,532 to 4,941 s each on 4 vCPUs (AMD EPYC, Intel Xeon).", "r²SCAN relaxation in VASP, 127 runs (174 atoms): 2,236 to 8,205 s each on 16 vCPUs (AMD EPYC, Intel Xeon).", "HSE06 single point in VASP, 4 runs (174 atoms): 1,864 to 2,504 s each on 16 vCPUs (AMD EPYC, Intel Xeon)."]}